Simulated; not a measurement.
{"formula": "Ti7TaC8", "space_group": "Fm-3m", "property": "surface energy and work function", "of": {"face": "(1 1 0)", "terminations": ["Ti3TaC4, with Ti4C4 at 1.54 Å beneath it as cut", "Ti4C4, with Ti3TaC4 at 1.54 Å beneath it as cut"]}, "method": {"name": "r²SCAN on a slab", "program": "dft", "known_error": "In our r²SCAN tests, work functions were 0.2 eV too low on average and up to 0.7 (37 faces of 16 crystals), and five elements' mean surface energies within 21% of measurement; compounds' are untested."}, "notes": ["The surface stress is rough: in our test on one face of a metal, it went from 0.8 to 1.9 N/m with the mesh and the thickness.", "The slab's two sides differ, so its energy and stress are their means, and any pair of numbers is in the order of the terminations.", "The slab is bare and stoichiometric. A learned potential (PET-OMat) chose its cut and starting positions, from which r²SCAN relaxed it, with its middle held. A reconstruction may have been missed, and no other thickness was tried.", "The values leave out spin–orbit coupling."], "structure": {"cell": {"a": 8.693}, "sites": [["Ti", "4a", 0, 0, 0], ["Ti", "24d", 0, 0.25, 0.25], ["Ta", "4b", 0.5, 0.5, 0.5], ["C", "8c", 0.25, 0.25, 0.25], ["C", "24e", 0.2489, 0, 0]], "relaxed_in": "r²SCAN", "starting_structure": "an ordered model of a disordered alloy, made by putting other elements into a structure from the Materials Project or the Crystallography Open Database and relaxing it with the learned potential PET-OMat", "slab": {"atoms": 64, "thickness_A": 12.3, "surface_cell": {"a": 6.15, "b": 8.69, "gamma": 90.0}}}, "values": {"mean_surface_energy_J_per_m2": 3.99, "work_function_eV": [4.02, 3.92], "mean_tensile_surface_stress_averaged_over_directions_N_per_m": 1.8, "outer_atoms_move_out_from_slab_middle_A": [{"C": 0.01, "Ti": -0.12, "Ta": -0.13}, {"C": 0.0, "Ti": -0.13}]}, "ground_state": {"method": "r²SCAN", "program": "dft", "energy_above_hull_meV_per_atom": 0, "magnetic_order": "none"}, "notes_on_the_results": {"notes": ["The cut breaks 33.7 Ti–Ti (3.07 Å), 26.2 Ti–C (2.16 to 2.17 Å), 11.2 Ti–Ta (3.07 Å) and 3.7 Ta–C (2.18 Å) bonds per nm², for the two new faces together."]}, "run_times": {"this_property": ["The learned potential PET-OMat, first guess at the structure, which DFT may not use (16 atoms): 8 s on 4 vCPUs (Intel Xeon).", "The learned potential PET-OMat, screening and relaxations of candidate slabs, 4 runs: from 31 s (at most 112 atoms, 1 face) to 67 s (at most 200 atoms, 1 face) on 16 vCPUs, summing to 3.3 min.", "r²SCAN relaxation in a fixed cell (48 atoms, 36 k-points, cell with vacuum, 4 steps): 79 s on 4 vCPUs (Intel Xeon 6975P-C).", "r²SCAN relaxation in a fixed cell, 2 runs (cell with vacuum): 47 s (64 atoms, 30 k-points, 4 steps) and 59 s (48 atoms, 36 k-points, 5 steps) on 16 vCPUs (AMD EPYC).", "r²SCAN single point, 4 runs: from 52 s (48 atoms, 81 k-points, cell with vacuum) to 2.0 min (16 atoms, 1,386 k-points) on 4 vCPUs, summing to 4.9 min.", "r²SCAN single point, 2 runs (cell with vacuum): 46 s (64 atoms, 63 k-points) and 71 s (48 atoms, 81 k-points) on 16 vCPUs (AMD EPYC).", "Together these used 2.3 vCPU-hours.", "These runs were for 3 cuts of its faces together."]}}